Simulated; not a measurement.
{"formula": "PdSe", "space_group": "P4_2/m", "property": "Seebeck coefficient against doping and temperature", "of": {"carriers": "electrons"}, "method": {"name": "Boltzmann equation at a constant relaxation time, on r²SCAN's bands with spin–orbit coupling", "program": "The DFT code and BoltzTraP2 26.3.1", "known_error": "In our tests on six undoped semimetals at 300 K, it had the wrong sign in four, and missed the measured coefficients by 9 to 177 μV/K. In later tests with the DFT code on ScAs and WSi₂, whose bands overlap by over 1 eV, it had the right signs, and missed their small coefficients by up to 7 μV/K. Our only test on a doped crystal whose bands overlap by over 0.1 eV in r²SCAN was Cu₃SbSe₄, which is really a semiconductor, and there it missed measured coefficients by up to 340 μV/K."}, "notes": ["BoltzTraP2 interpolated the bands from 293 k-points that symmetry leaves distinct, and misses further points near the edges by about 1 meV.", "Each mass is that of one parabolic band with as many electrons and the same conductivity or Seebeck coefficient. Those are of the electrons alone, and count the undoped crystal's own among them.", "The values without an axis are for grains of all orientations side by side.", "While one sign of carrier conducts, the coefficient depends on how the relaxation time changes with energy, and not on its length. The second set of values has scattering in proportion to the density of states, which in doped crystals missed measurements by more, nearly always falling short, and sometimes had the wrong sign. Among undoped semimetals it had the measured sign in CoSi, NbP, NbAs, TaAs and ScAs, but on r²SCAN's bands not in Fe₂VAl.", "Doping only moves the Fermi level in the static crystal's bands, which is crude at 10²¹ per cm³. Phonon drag and polarons are left out, and whether the crystal can be so doped or so heated isn't calculated."], "caution": "Some of these results are doubtful; see the notes after them.", "structure": {"cell": {"a": 6.789, "c": 6.96}, "sites": [["Pd", "2c", 0, 0.5, 0], ["Pd", "2e", 0, 0, 0.25], ["Pd", "4j", 0.4683, 0.2599, 0], ["Se", "8k", 0.1935, 0.3077, 0.229]], "relaxed_in": "r²SCAN", "starting_structure": "a calculated one from the Materials Project"}, "values": {"net_doping_per_cm3": [1e+18, 1e+19, 1e+20, 1e+21], "seebeck_coefficient_microvolt_per_K": {"300 K": [9, 4, -39, -34], "600 K": [-9, -13, -45, -64], "900 K": [-38, -40, -59, -87]}, "seebeck_coefficient_with_scattering_by_density_of_states_microvolt_per_K": {"300 K": [-92, -88, -32, 28], "600 K": [-71, -69, -48, 36], "900 K": [-57, -56, -44, 29]}, "seebeck_coefficient_by_axis_microvolt_per_K": {"a": {"300 K": [-2, -7, -45, -28], "600 K": [-28, -31, -57, -57], "900 K": [-54, -56, -71, -80]}, "c": {"300 K": [31, 25, -27, -48], "600 K": [31, 27, -16, -82], "900 K": [-2, -4, -32, -104]}}, "conductivity_over_relaxation_time_1e18_per_ohm_m_s": {"300 K": [5.4, 5.4, 7.1, 42], "600 K": [8.3, 8.4, 9.5, 40], "900 K": [12, 12, 13, 38]}, "conductivity_over_relaxation_time_by_axis_1e18_per_ohm_m_s": {"a": {"300 K": [5.3, 5.4, 7.4, 45], "600 K": [8.5, 8.6, 10, 43], "900 K": [13, 13, 14, 41]}, "c": {"300 K": [5.6, 5.6, 6.4, 36], "600 K": [8.0, 8.0, 8.3, 35], "900 K": [11, 11, 11, 34]}}, "undoped_seebeck_coefficient_microvolt_per_K": {"300 K": 10, "600 K": -8, "900 K": -38}, "undoped_seebeck_coefficient_with_scattering_by_density_of_states_microvolt_per_K": {"300 K": -92, "600 K": -71, "900 K": -57}, "undoped_seebeck_coefficient_by_axis_microvolt_per_K": {"a": {"300 K": -2, "600 K": -28, "900 K": -54}, "c": {"300 K": 31, "600 K": 32, "900 K": -1}}, "undoped_conductivity_over_relaxation_time_1e18_per_ohm_m_s": {"300 K": 5.4, "600 K": 8.3, "900 K": 12}, "undoped_conductivity_over_relaxation_time_by_axis_1e18_per_ohm_m_s": {"a": {"300 K": 5.3, "600 K": 8.5, "900 K": 13}, "c": {"300 K": 5.6, "600 K": 8.0, "900 K": 11}}, "undoped_carriers_of_each_sign_per_cm3": {"300 K": 5.8e+19, "600 K": 1e+20, "900 K": 1.8e+20}, "fermi_level_above_the_conduction_band_bottom_eV": {"300 K": [0.16, 0.16, 0.23, 0.62], "600 K": [0.21, 0.21, 0.25, 0.6], "900 K": [0.26, 0.26, 0.29, 0.57]}, "conductivity_mass_in_electron_masses": {"300 K": [0.39, 0.39, 0.43, 0.67], "600 K": [0.44, 0.44, 0.46, 0.7], "900 K": [0.51, 0.51, 0.52, 0.74]}, "seebeck_mass_in_electron_masses": {"300 K": [0.34, 0.34, 0.36, 1.1], "600 K": [0.37, 0.38, 0.39, 1.1], "900 K": [0.47, 0.47, 0.5, 1.0]}, "highest_power_factor_over_relaxation_time_1e10_W_per_m_K2_s": {"300 K": 4.9, "600 K": 17, "900 K": 29}, "doping_at_that_power_factor_per_cm3": {"300 K": 1e+21, "600 K": 1e+21, "900 K": 1e+21}, "seebeck_coefficient_at_that_power_factor_microvolt_per_K": {"300 K": -34, "600 K": -64, "900 K": -87}, "overlap_of_these_bands_eV": 0.16}, "ground_state": {"method": "r²SCAN", "program": "dft", "energy_above_hull_meV_per_atom": 0, "magnetic_order": "none"}, "notes_on_the_results": {"notes": ["The undoped crystal's own electrons and holes change the coefficient by 10 μV/K or more up to 10²⁰ per cm³ at 300 K, up to 10²⁰ at 600 K and up to 10²⁰ at 900 K, and the second set's often at heavier doping and lower temperature too. Those values, of which some even have their sign reversed, hang on the overlap, and on giving electrons and holes the same relaxation time. r²SCAN can close a real gap. HSE06 gives these bands a gap of 0.29 eV.", "The bands have an overlap of 0.16 eV, against an overlap of 0.16 eV without spin–orbit coupling. A narrow gap or an overlap can change much with the method, and these results with it.", "Within 0.3 eV of their bottom, the conduction bands have minima at Γ (one valley).", "If the real crystal has a gap, even HSE06 may leave it too narrow or closed, since the structure was relaxed without one, which can move the bonds that set it.", "The undoped values hang on the overlap, and the coefficient above all on the assumption that electrons and holes have the same relaxation time. At 300 K the two sets disagree even in its sign, so the bands alone don't settle it.", "The highest power factor is sought among the dopings of 10¹⁷ to 10²¹ per cm³ that give the coefficient the carriers' own sign, and leave the Fermi level within 0.5 eV of the overlap. At 300, 600 and 900 K it is still rising at one of those limits. At 300, 600 and 900 K its coefficient is under 100 μV/K in size, so the carriers' own conduction of heat would leave a poor thermoelectric.", "The remaining notes are on the crystal's structure and ground state.", "The ground state's bands, in r²SCAN, touch or overlap only slightly, and that functional can close a real gap."]}, "run_times": {"this_property": ["r²SCAN+SOC single point with band energies, 4 runs (16 atoms, 144 k-points): from 35 s (bands at 26 k-points) to 1.8 min (bands at 142 k-points) on 16 vCPUs (AMD EPYC), summing to 4.9 min.", "BoltzTraP2, band interpolation and Boltzmann transport (16 atoms, 20 bands, 293 irreducible k-points): 6 s on 4 vCPUs (AMD EPYC).", "BoltzTraP2, band interpolation and search for valleys (16 atoms, 20 bands, 293 irreducible k-points): 2 s on 4 vCPUs (AMD EPYC).", "Together these used 79 vCPU-minutes."]}}